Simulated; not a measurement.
{"material": "amorphous SiO₂/largely crystalline HfO₂ with an oxide layer of 50% Al and 50% B", "family": "dipole layers between amorphous silica and largely crystalline hafnia", "design": {"dopant": "Al", "codopant": "B", "share": 50}, "added_cations_1e14_per_cm2": {"Al": 3.63, "B": 3.63}, "method": "Learned potentials made this structure. NEP89 quenched the two films, and PET-MAD relaxed them, and then, with every mass set to 25 u, melted the middle of the stack at 5000 K, held it at 3200 K for 4.5 ps, cooled it to 1400 K in 9 ps and then to 100 K, and relaxed it. r²SCAN at 500 eV (PAW, Γ point, dipole correction) then relaxed it for up to 12 steps, towards 0.12 eV/Å. Atoms tagged 0 stayed where the potentials put them, and those tagged 2 moved as one body. The undoped stacks' and crystalline oxides' values were calculated beforehand in the DFT code, with the same PAW files. A threshold shift is the vacuum step of a blank, which is the same stack with a layer of HfO₂, less this stack's.", "check_against_measurements": "This method missed its check: for six elements, differences between mean shifts were 0.32 V off, where 0.25 was allowed and predicting no change gives 0.44. That supports a large change's direction, and not its size. The other quantities are unchecked. Measured with Al alone, in other stacks: +40 mV for each 10¹⁴/cm² (Suarez-Segovia et al., IEEE Electron Device Letters), and +0.12 V for 0.56 nm of its oxide (Zheng et al., IEEE Transactions on Electron Devices, 2022). No measured shift was compared for B.", "limits": "There is no silicon channel, gate metal or fixed charge, and the layer was put at the interface by hand. The potentials have no explicit long-range electrostatics. PET-MAD's energies favour large dipoles more than r²SCAN's do, so it probably exaggerates differences between layers. The slab's free faces can set its gap. The melt's height is fixed by an assumed volume for each oxide, which the added thickness mostly repeats.", "note": "This is one small glass. Its step scatters from glass to glass by 0.6 to 1.2 V, depending on the layer, so only the mean of many is a prediction. A state's shares are as the DFT code divides it among the atoms, and another division would give other shares.", "zero_of_the_shifts": "The blank only adds HfO₂ to HfO₂, which should shift nothing, yet its vacuum step lies 0.26 ± 0.05 V from that of the stack with no layer, for an unknown cause. So the zero of these shifts is unsure by about that much, and those from the blank were mostly more negative than the measured ones.", "threshold_shift_of_all_cells_V": {"mean": 0.003, "standard_error": 0.094, "cells": 128, "mean_from_the_stack_with_no_layer": 0.268}, "r2SCAN": {"vacuum_step_hafnia_less_silica_eV": 0.872, "slab_gap_eV": 3.434, "highest_filled_state_shares": {"O": 0.95, "Si": 0.0, "Hf": 0.05, "Al": 0.0, "B": 0.0}, "lowest_empty_state_shares": {"O": 0.7, "Si": 0.29, "Hf": 0.0, "Al": 0.0, "B": 0.0}, "threshold_shift_V": -2.211, "largest_force_left_eV_per_angstrom": 0.081, "dopants": {"Al": {"effective_coordination_number": 3.94, "oxygen_bond_angstrom": 1.757, "share_of_its_oxygens_on_Si": 0.38, "share_of_its_oxygens_on_Hf": 0.56}, "B": {"effective_coordination_number": 2.93, "oxygen_bond_angstrom": 1.367, "share_of_its_oxygens_on_Si": 0.0, "share_of_its_oxygens_on_Hf": 0.7}}, "Si_O_Si_bridges": 43, "oxygens_on_one_Si": 9, "O_O_bonds": 0}, "structure_from_the_learned_potentials": {"cell_angstrom": [10.5, 10.5, 29.0], "elements": "O Si O O O O Si O O O Si O O O Si O O Si O Si O Si O O O Si O Si Si O Si Si O O O O Si O O O O O Si O O O O O Si Si Si Si O O O O O O O O Si O O Si Si Si O O Si O Si O Hf O O O Hf Hf Hf O O O Hf Hf O O O Hf Hf O O Hf O O O O Hf O O Hf Hf Hf O O O O O O Hf O Hf O O O O O Hf O Hf Hf O Hf O Hf O O O O O O Hf O Hf O O O O O Hf Hf O O O O O O O O O O O Al B B Al O O O B Al O Al B O", "tags": "10101111011001011011101010001011110111000010000100101010010000010110110022222221112212211212111112211222112221112121212121212121221122121211121111111111111111111111", "positions_angstrom": [[5.622, 10.419, 15.849], [9.276, 6.598, 8.945], [1.235, 10.3, 10.348], [2.996, 5.014, 5.228], [6.264, 1.686, 11.258], [8.565, 8.269, 12.048], [0.936, 5.791, 13.551], [0.087, 0.104, 12.669], [1.563, 6.036, 6.959], [8.861, 6.211, 10.442], [0.073, 0.68, 11.204], [9.256, 2.443, 7.513], [2.486, 1.594, 8.953], [6.314, 9.082, 13.285], [8.118, 1.306, 7.402], [9.02, 0.872, 10.711], [3.922, 5.908, 11.814], [5.619, 5.34, 8.499], [3.697, 0.816, 11.202], [2.775, 0.221, 10.055], [8.419, 5.869, 13.043], [3.418, 9.474, 7.482], [0.61, 9.382, 15.787], [8.483, 7.932, 8.427], [4.169, 6.976, 15.461], [4.455, 5.193, 5.931], [5.246, 6.572, 5.569], [1.819, 4.564, 6.296], [5.616, 6.67, 16.052], [4.248, 5.209, 7.589], [4.792, 1.792, 12.023], [1.583, 2.936, 9.87], [1.654, 6.911, 14.414], [1.896, 4.66, 12.816], [0.328, 7.123, 8.892], [6.172, 7.322, 11.391], [6.966, 8.648, 11.902], [2.546, 4.108, 10.307], [0.644, 3.569, 8.8], [4.739, 2.2, 7.645], [10.146, 8.079, 6.518], [4.772, 8.794, 6.906], [9.16, 6.754, 11.956], [6.522, 4.073, 7.98], [7.016, 1.912, 6.368], [3.622, 9.763, 9.085], [6.17, 6.789, 8.027], [6.912, 9.777, 10.713], [5.922, 2.996, 6.889], [5.887, 7.631, 6.654], [7.376, 0.8, 10.394], [8.675, 8.676, 7.001], [5.138, 2.228, 16.168], [8.685, 10.321, 7.05], [0.822, 2.152, 11.03], [0.257, 4.085, 6.192], [2.465, 3.141, 6.817], [0.214, 6.607, 12.315], [2.119, 8.528, 7.335], [7.323, 1.287, 8.816], [10.026, 3.853, 7.646], [3.101, 0.407, 6.749], [5.366, 3.873, 5.629], [5.519, 5.864, 11.529], [0.922, 7.451, 7.398], [7.238, 5.118, 13.828], [4.13, 3.272, 11.983], [9.201, 5.213, 8.046], [3.117, 4.51, 11.802], [5.579, 5.174, 10.063], [3.167, 1.871, 7.497], [7.318, 8.254, 6.164], [9.77, 2.418, 22.242], [8.415, 9.422, 23.703], [3.164, 5.918, 23.713], [8.415, 5.918, 23.704], [9.783, 5.917, 22.236], [7.113, 4.166, 23.342], [9.783, 9.419, 22.234], [6.808, 1.164, 17.444], [1.855, 7.574, 17.402], [4.364, 9.424, 20.117], [1.868, 7.668, 23.342], [7.12, 7.669, 23.334], [1.924, 5.317, 16.634], [8.356, 0.682, 21.752], [5.965, 2.42, 23.77], [0.673, 9.152, 17.72], [8.483, 7.78, 19.642], [3.107, 4.161, 21.761], [4.326, 0.626, 18.167], [1.86, 0.67, 23.35], [10.318, 1.776, 15.216], [1.224, 0.555, 18.197], [6.488, 3.767, 19.031], [8.564, 2.758, 17.434], [4.99, 2.627, 18.353], [0.712, 2.418, 23.772], [5.636, 4.166, 21.958], [5.523, 9.384, 17.989], [2.261, 3.831, 19.78], [4.53, 5.919, 22.24], [0.387, 4.166, 21.959], [5.975, 5.924, 23.762], [9.763, 9.496, 20.105], [9.268, 2.511, 20.116], [3.119, 7.67, 21.758], [5.634, 0.672, 21.958], [4.518, 2.42, 22.249], [3.378, 3.676, 18.128], [2.926, 0.446, 19.643], [4.597, 5.988, 20.087], [5.976, 9.417, 23.764], [1.193, 3.178, 16.273], [5.645, 7.67, 21.946], [6.567, 6.143, 14.845], [7.113, 0.671, 23.341], [8.256, 9.994, 14.964], [4.53, 9.42, 22.242], [10.056, 10.386, 14.557], [3.156, 2.421, 23.73], [3.233, 7.577, 19.605], [8.357, 4.159, 21.754], [8.672, 4.261, 19.225], [0.723, 5.922, 23.766], [7.434, 6.071, 19.375], [3.164, 9.421, 23.714], [4.147, 2.318, 20.139], [0.386, 0.673, 21.959], [3.105, 0.682, 21.763], [9.469, 3.816, 15.8], [1.527, 1.977, 20.147], [1.862, 4.166, 23.349], [8.407, 2.42, 23.721], [9.747, 5.945, 20.026], [0.397, 7.669, 21.949], [3.276, 3.841, 15.28], [8.37, 7.671, 21.748], [10.275, 0.905, 19.599], [0.524, 5.977, 18.213], [5.64, 5.63, 17.26], [0.722, 9.416, 23.765], [1.995, 5.945, 19.622], [6.363, 8.147, 16.319], [0.476, 4.043, 18.857], [9.058, 0.497, 17.967], [4.367, 7.878, 18.028], [6.189, 4.859, 12.606], [9.803, 7.729, 18.087], [1.903, 9.123, 19.508], [10.468, 4.89, 14.49], [5.86, 5.496, 18.968], [5.9, 1.126, 16.349], [2.261, 4.098, 16.112], [6.68, 9.288, 14.958], [2.236, 1.385, 15.04], [7.033, 8.945, 19.082], [7.845, 3.864, 14.647], [8.208, 1.457, 17.593], [2.535, 6.837, 15.888], [9.312, 5.122, 17.314], [3.826, 2.21, 14.892], [1.173, 2.033, 15.506], [4.742, 1.481, 13.584]]}, "structure_after_r2SCAN": {"cell_angstrom": [10.5, 10.5, 29.0], "elements": "O Si O O O O Si O O O Si O O O Si O O Si O Si O Si O O O Si O Si Si O Si Si O O O O Si O O O O O Si O O O O O Si Si Si Si O O O O O O O O Si O O Si Si Si O O Si O Si O Hf O O O Hf Hf Hf O O O Hf Hf O O O Hf Hf O O Hf O O O O Hf O O Hf Hf Hf O O O O O O Hf O Hf O O O O O Hf O Hf Hf O Hf O Hf O O O O O O Hf O Hf O O O O O Hf Hf O O O O O O O O O O O Al B B Al O O O B Al O Al B O", "tags": "10101111011001011011101010001011110111000010000100101010010000010110110022222221112212211212111112211222112221112121212121212121221122121211121111111111111111111111", "positions_angstrom": [[5.965, 10.455, 15.835], [9.276, 6.598, 8.945], [1.276, 10.318, 10.355], [2.996, 5.014, 5.228], [6.353, 1.66, 11.234], [8.743, 8.271, 11.963], [1.163, 5.871, 13.513], [0.181, 0.172, 12.681], [1.563, 6.036, 6.959], [8.956, 6.179, 10.446], [0.125, 0.704, 11.21], [9.256, 2.443, 7.513], [2.486, 1.594, 8.953], [6.595, 9.127, 13.302], [8.118, 1.306, 7.402], [9.089, 0.878, 10.669], [4.069, 5.874, 11.842], [5.619, 5.34, 8.499], [3.773, 0.819, 11.184], [2.811, 0.232, 10.071], [8.624, 5.859, 13.001], [3.418, 9.474, 7.482], [0.969, 9.46, 15.799], [8.483, 7.932, 8.427], [4.526, 7.122, 15.446], [4.455, 5.193, 5.931], [5.246, 6.572, 5.569], [1.819, 4.564, 6.296], [5.957, 6.753, 16.051], [4.248, 5.209, 7.589], [4.897, 1.774, 12.006], [1.609, 2.972, 9.875], [2.022, 6.957, 14.29], [2.005, 4.648, 12.769], [0.328, 7.123, 8.892], [6.31, 7.308, 11.445], [7.139, 8.636, 11.9], [2.616, 4.117, 10.28], [0.644, 3.569, 8.8], [4.739, 2.2, 7.645], [10.146, 8.079, 6.518], [4.772, 8.794, 6.906], [9.344, 6.762, 11.931], [6.522, 4.073, 7.98], [7.016, 1.912, 6.368], [3.622, 9.763, 9.085], [6.17, 6.789, 8.027], [7.018, 9.74, 10.684], [5.922, 2.996, 6.889], [5.887, 7.631, 6.654], [7.447, 0.772, 10.384], [8.675, 8.676, 7.001], [5.503, 2.266, 16.117], [8.685, 10.321, 7.05], [0.858, 2.186, 11.031], [0.257, 4.085, 6.192], [2.465, 3.141, 6.817], [0.408, 6.666, 12.27], [2.119, 8.528, 7.335], [7.323, 1.287, 8.816], [10.026, 3.853, 7.646], [3.101, 0.407, 6.749], [5.366, 3.873, 5.629], [5.67, 5.842, 11.563], [0.922, 7.451, 7.398], [7.458, 5.114, 13.814], [4.248, 3.252, 11.914], [9.201, 5.213, 8.046], [3.24, 4.494, 11.781], [5.661, 5.199, 10.062], [3.167, 1.871, 7.497], [7.318, 8.254, 6.164], [10.296, 2.488, 22.204], [8.941, 9.492, 23.664], [3.69, 5.988, 23.674], [8.941, 5.988, 23.666], [10.309, 5.987, 22.197], [7.64, 4.236, 23.303], [10.309, 9.489, 22.195], [7.214, 1.211, 17.384], [2.276, 7.655, 17.332], [4.886, 9.508, 20.05], [2.394, 7.738, 23.304], [7.646, 7.739, 23.295], [2.322, 5.407, 16.534], [8.882, 0.752, 21.714], [6.491, 2.49, 23.732], [1.111, 9.212, 17.747], [8.959, 7.851, 19.616], [3.633, 4.23, 21.723], [4.755, 0.72, 18.124], [2.386, 0.74, 23.311], [10.618, 1.876, 15.207], [1.674, 0.633, 18.168], [6.948, 3.856, 18.997], [8.953, 2.818, 17.408], [5.439, 2.728, 18.313], [1.239, 2.488, 23.733], [6.162, 4.236, 21.919], [5.961, 9.465, 18.045], [2.724, 3.922, 19.766], [5.057, 5.988, 22.201], [0.913, 4.236, 21.921], [6.501, 5.993, 23.724], [10.292, 9.553, 20.031], [9.742, 2.589, 20.078], [3.645, 7.74, 21.72], [6.16, 0.742, 21.919], [5.044, 2.49, 22.21], [3.821, 3.765, 18.108], [3.394, 0.537, 19.614], [5.077, 6.045, 20.055], [6.502, 9.487, 23.725], [1.514, 3.298, 16.22], [6.172, 7.74, 21.907], [6.81, 6.192, 14.778], [7.639, 0.741, 23.302], [8.58, 10.044, 14.986], [5.056, 9.49, 22.203], [10.369, 10.464, 14.625], [3.682, 2.491, 23.692], [3.717, 7.63, 19.585], [8.883, 4.229, 21.715], [9.123, 4.34, 19.246], [1.249, 5.992, 23.728], [7.888, 6.164, 19.341], [3.69, 9.491, 23.675], [4.655, 2.388, 20.099], [0.913, 0.743, 21.92], [3.632, 0.752, 21.724], [9.754, 3.905, 15.8], [2.009, 2.061, 20.122], [2.388, 4.235, 23.31], [8.933, 2.49, 23.683], [10.222, 6.014, 19.999], [0.923, 7.739, 21.911], [3.61, 3.868, 15.194], [8.896, 7.74, 21.71], [10.735, 0.992, 19.561], [0.969, 6.036, 18.164], [6.028, 5.663, 17.217], [1.249, 9.486, 23.726], [2.457, 6.032, 19.56], [6.791, 8.172, 16.316], [0.946, 4.116, 18.824], [9.479, 0.577, 17.949], [4.848, 7.921, 18.008], [6.388, 4.823, 12.594], [10.255, 7.768, 18.056], [2.418, 9.197, 19.465], [10.693, 5.056, 14.503], [6.326, 5.579, 18.919], [6.262, 1.161, 16.324], [2.604, 4.18, 16.018], [7.014, 9.32, 14.97], [2.521, 1.43, 15.073], [7.533, 9.036, 19.048], [8.104, 3.892, 14.643], [8.61, 1.515, 17.565], [2.883, 6.943, 15.796], [9.723, 5.193, 17.309], [4.129, 2.211, 14.92], [1.471, 2.122, 15.508], [4.915, 1.457, 13.552]]}, "run_times": ["melt and quench of 2 cells with the learned potential PET-MAD, 64 runs (164 atoms): 2,103 to 6,297 s each on 4 vCPUs (AMD EPYC, Intel Xeon).", "r²SCAN relaxation, 128 runs (164 atoms): 118 to 925 s each on 16 vCPUs (AMD EPYC, Intel Xeon).", "HSE06 single point, 4 runs (164 atoms): 369 to 558 s each on 16 vCPUs (AMD EPYC)."]}